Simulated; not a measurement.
{"formula": "Ba2Au4Ge5", "space_group": "Fmmm", "property": "Bader charges", "method": {"name": "r²SCAN, with Bader's analysis of the density", "program": "our DFT code", "known_error": "In our tests on over 100 crystals, our DFT code's and VASP's mean charges of an element differed by 0.01 e in the median, and by about 0.3 e at most, in perchlorates, where our DFT code's match a calculation with all the electrons."}, "notes": ["Sites are numbered by element in the order of the structure's list, and are given only where an element's atoms differ by 0.05 e or more.", "A Bader charge is not an oxidation state: in a salt it's usually smaller, and in an alloy it also counts how the atoms share the space.", "Our own script averages the atoms' charges, and gives any maximum of the density on a bond between two like atoms of a non-metal or metalloid to those atoms.", "Electrons between the atoms, as in an electride, count as an atom's unless the density has a maximum there.", "The values leave out spin–orbit coupling."], "structure": {"cell": {"a": 6.354, "b": 10.446, "c": 15.392}, "sites": [["Ba", "8i", 0, 0, 0.3621], ["Au", "16m", 0, 0.1421, 0.141], ["Ge", "4a", 0, 0, 0], ["Ge", "8e", 0.25, 0.25, 0], ["Ge", "8f", 0.25, 0.25, 0.25]], "relaxed_in": "r²SCAN", "starting_structure": "a calculated one from the Alexandria database"}, "values": {"mean_charges_e": {"Ba": 1.34, "Au": -0.7, "Ge": 0.03}, "charges_of_unlike_sites_e": {"Ge1": 0.07, "Ge2": -0.15, "Ge3": 0.18}, "mean_basin_volumes_Å3": {"Ba": 26.5, "Au": 24.5, "Ge": 20.9}}, "ground_state": {"method": "r²SCAN", "program": "our DFT code", "energy_above_hull_meV_per_atom": 135, "magnetic_order": "none"}, "run_times": {"this_property": ["Our DFT code, r²SCAN single point with Bader charges (11 atoms, 384 k-points): 11 s on 16 vCPUs (Intel Xeon)."]}}